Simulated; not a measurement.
{"molecule": "SnCl2(NCMe)", "what": "The cross section and rate for the ionisation of (acetonitrile)dichlorotin by electrons, with its polarisability, in the gas", "formula": "C2H3Cl2NSn", "ligands": {"NCMe": "acetonitrile"}, "about": "Each species is calculated as one molecule in vacuum, in its lowest form found. Molecules are chosen to fill series, and some have never been made.", "series": ["The ions of MCl2(NCMe), in the gas", "The ions of SnCl2L (L neutral), in the gas"], "method": {"structure": "The lowest form found of the neutral, a singlet, from starts that the learned potential OrbMol-v2 proposed. It was relaxed in ωB97X-D3(BJ), in PySCF.", "cross_section": "The binary-encounter-Bethe (BEB) model of Kim and Rudd (Phys. Rev. A 50, 3954), a formula with no fitted constant, on the binding and kinetic energies of Hartree–Fock orbitals from PySCF 2.15.1. Those are in def2-TZVP. The level with the largest share (92%) of the orbital that ωB97X-D3(BJ)'s ion lacks is moved to ωB97M-V's vertical ionisation energy, as is any that lies above that, and the others keep Hartree–Fock's energies, which are often too deep. The rates depend strongly on those levels, so they're rougher than the peak. It's the total over all the ions that a collision gives, but leaves out excitation followed by autoionisation. Orbitals of like energies are listed together. Atoms beyond Ne have that basis uncontracted, and SBKJC core potentials, after Huo and Kim (Chem. Phys. Lett. 319, 576). Ionisation from those cores is left out.", "on_G₀W₀'s_levels": "The same sum, on ωB97X-D3(BJ)'s orbitals in that basis, with their binding energies from PySCF's G₀W₀ (density-fitted, by analytic continuation), and with no level moved. Each estimates a band of the photoelectron spectrum, without spin–orbit coupling, though beyond about 20 eV a real band often breaks up into satellites. Levels that DFT puts deeper than 40 eV only keep DFT's energies, and are marked so. A level's make-up is Löwdin's, in the free atoms' orbitals.", "dipole_and_polarisability": "ωB97M-V without its VV10 term, in PySCF, with all electrons in x2c-TZVPPall and diffuse functions. The polarisability is the electronic part alone, from the dipole in small static fields."}, "checks_against_measurements": ["On 13 measured peak cross sections of main-group molecules (etchants, CO2 and halides of Si, Ga, Ge and Sn), BEB on Hartree–Fock's levels is off by a mean of 1.54 Å² (20.6%), and it misses the limits that were set beforehand (20% in values, 50% in their differences, and 85% of those with the right sign). Its mean signed error is -9.8%, and its largest is 3.71 Å². Its differences between related molecules are 38% off, and 10 of the 11 that are clearly not zero have the right sign. On those 13, BEB on G₀W₀'s levels is off by 22.7%, and misses the limits too. On 7 more (alcohols, oxides of nitrogen and C2H2), which are too few to judge, the two are off by 12.5% and 20.6%, or 16.1% and 19.5% with a rough value for SiMe4.", "The rates, and the cross sections away from the peak, aren't checked.", "On 240 measured photoelectron bands up to 20 eV, of 50 small closed-shell molecules with no metal (matched in order), G₀W₀ is off by a mean of 0.24 eV (1.6%) and at most 1.0 eV, which passes the limit of 3% that was set beforehand. On 58 measured first bands of closed shells, many with heavy atoms, G₀W₀ is off by a mean of 0.15 eV (1.3%) and at most 0.5 eV, which passes the limit of 3% that was set beforehand. Radicals' aren't checked.", "On 16 measured polarisabilities (of hydrides, halides, three metallocenes and OsO4), ωB97M-V is off by a mean of 0.31 Å³ (3.6%), which passes the limit of 6% that was set beforehand, as do its trends. It had no case like this one, so this counts as unchecked."], "vertical_ionisation_energy_eV": {"ωB97M-V": 9.53, "PBE0-D3(BJ)": 9.4, "r²SCAN-D4": 9.33, "B2GP-PLYP-D3(BJ)": 9.57, "CCSD(T)": 9.63}, "Hartree–Fock_orbitals_[binding_eV,kinetic_eV,electrons]": [[9.6, 16.9, 2, "moved to the ionisation energy"], [11.5, 23.9, 2], [11.9, 23.6, 2], [12.1, 23.9, 2], [12.5, 20.5, 2], [13.0, 22.8, 2], [14.0, 34.3, 4], [16.0, 33.3, 2], [17.2, 32.6, 2], [17.8, 26.9, 4], [19.7, 41.0, 2], [28.5, 14.7, 4], [29.0, 37.4, 2], [34.8, 59.9, 2], [307.9, 435.8, 4], [424.8, 602.0, 2]], "BEB_cross_section_Å²": {"10 eV": 0.0969, "12 eV": 0.588, "15 eV": 2.57, "20 eV": 6.25, "30 eV": 11.3, "50 eV": 15.3, "70 eV": 15.9, "100 eV": 15.2, "200 eV": 11.8, "500 eV": 6.77, "1000 eV": 4.07}, "its_peak": {"eV": 69, "Å²": 15.9}, "BEB_rate_coefficient_for_Maxwellian_electrons_m³_per_s": {"kT = 2 eV": {"value": 4.1e-16, "with_the_methods'_highest_and_lowest_ionisation_energies": [3.9e-16, 4.4e-16]}, "kT = 3 eV": {"value": 3.4e-15, "with_the_methods'_highest_and_lowest_ionisation_energies": [3.3e-15, 3.5e-15]}, "kT = 5 eV": {"value": 2.2e-14, "with_the_methods'_highest_and_lowest_ionisation_energies": [2.2e-14, 2.3e-14]}, "kT = 10 eV": {"value": 1.1e-13, "with_the_methods'_highest_and_lowest_ionisation_energies": [1.1e-13, 1.2e-13]}}, "on_G₀W₀'s_levels": {"G₀W₀_levels_[binding_eV,kinetic_eV,electrons,make-up]": [[9.6, 18.8, 2, "45% Cl 3p, 32% Sn 5s"], [10.8, 24.1, 2, "99% Cl 3p"], [11.1, 23.7, 2, "98% Cl 3p"], [11.4, 23.9, 2, "88% Cl 3p"], [11.7, 20.4, 2, "87% Cl 3p"], [12.3, 22.7, 2, "81% Cl 3p"], [13.5, 36.2, 4, "44% N 2p, 32% C 2p"], [14.4, 45.7, 2, "49% N 2p"], [15.9, 22.3, 2, "27% Sn 5s, 27% C 2p"], [16.7, 26.3, 4, "53% C 2p"], [18.0, 40.7, 2, "51% C 2p"], [23.7, 14.7, 2, "92% Cl 3s"], [24.2, 14.2, 2, "83% Cl 3s"], [25.6, 39.4, 2, "45% C 2s, 25% C 2p"], [29.6, 60.8, 2, "42% N 2s, 29% C 2s"], [281.7, 435.3, 4, "99% C 1s", "DFT's"], [393.3, 601.3, 2, "99% N 1s", "DFT's"]], "BEB_cross_section_Å²": {"10 eV": 0.0751, "12 eV": 0.847, "15 eV": 3.28, "20 eV": 7.49, "30 eV": 13.1, "50 eV": 17.2, "70 eV": 17.7, "100 eV": 16.9, "200 eV": 12.9, "500 eV": 7.38, "1000 eV": 4.42}, "its_peak": {"eV": 66, "Å²": 17.8}, "BEB_rate_coefficient_for_Maxwellian_electrons_m³_per_s": {"kT = 2 eV": 5.1e-16, "kT = 3 eV": 4.2e-15, "kT = 5 eV": 2.7e-14, "kT = 10 eV": 1.3e-13}, "agreement": "Its first level, at 9.61 eV, is 1% above ωB97M-V's vertical ionisation energy. Its peak is 12% above that on Hartree–Fock's levels, and its rate at kT = 3 eV is 24% above theirs."}, "in_ωB97M-V": {"dipole_moment_D": 2.71, "mean_polarisability_Å³": 14.6}, "atoms_in_ωB97X-D3(BJ)_Å": "Sn 0.000 0.000 0.000; Cl -0.728 1.113 1.989; Cl 1.399 1.793 -0.744; C 2.938 1.273 2.512; C 2.463 0.052 1.886; N 2.037 -0.882 1.367; H 2.060 1.877 2.753; H 3.493 1.039 3.421; H 3.570 1.814 1.808", "run_times": ["ωB97X-D3(BJ) relaxations of a neutral species, with its vibrations, and its single points in four functionals and with spin–orbit coupling, and its ions at that structure, its Hartree–Fock orbitals and its dipole in small fields, in PySCF (9 atoms): 604 s on 8 vCPUs (Intel Xeon).", "ωB97X-D3(BJ) single points of a neutral and its cation, with the neutral's Hartree–Fock orbitals and G0W0 levels, in PySCF (9 atoms): 128 s on 4 vCPUs (Intel Xeon)."]}